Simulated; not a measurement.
{"material": "amorphous Hf₄₉Si₂₆La₂₅ oxide", "family": "amorphous high-κ oxides", "design": {"base": "Hf", "second": "Si", "second_percent": 26, "third": "La", "third_percent": 25, "fourth": null, "fourth_percent": 0, "nitrogen": 0}, "nominal_atomic_percent": {"Hf": 17.04, "La": 8.7, "O": 65.22, "Si": 9.04}, "method": "One cell of this glass, which learned potentials quenched from the melt and DFT then relaxed. One cell's values scatter about the glass's. Springs kept the hot anions from pairing. So fast a quench leaves more disorder than a real glass has, and the composition may really crystallise or unmix. VASP then calculated the cells in r²SCAN+rVV10 at one k-point, without spin. A learned potential proposes how the ions follow a strain or a field, and directions in which it slides are pinned. That can leave one cell's modulus a fifth too high. The moduli are Voigt's averages, an upper bound. Neighbours are counted within 1.32 times the cation's usual distance to its three nearest anions, and their means are over the cations. The mean bond length averages each kind of bond's median. The formation energy is from the elements' crystals and molecules, with no correction. The electrons' responses are plain r²SCAN's. The spectrum is of independent electrons on a finer mesh, with the empty bands raised by HSE06's shift. Tauc's line is fitted where α is 30,000 to 200,000 per cm, and no gap is given where it ends well below the cells' lowest transitions. The index is at 633 nm, from ε∞ in a finite field, with that spectrum's dispersion.", "check_against_measurements": {"summary": "Against measurements on dense films and bulk glasses of oxides and oxynitrides, this method's mean error, and its root-mean-square error in a change, were: density 1% low and 5% (45 cases); Young's modulus 18% low and 21% (29 cases); index 1% high and 3% (34 cases); dielectric constant κ 3% low and 37% (76 cases); Tauc gap 13% low and 23% (31 cases, and 1 with no value). Over amorphous materials of all sorts, they were 1% high and 2% for 50 bond lengths, and 1% high and 13% for 53 coordination numbers. No formation energy or thermal conductivity was compared.", "properties": {"density": {"bar": "met", "least_change_taken_as_resolved": "12%"}, "Young's modulus": {"bar": "missed, with an error in a change of 21% (23% among films), against a bar of 11% and 64% for predicting no change", "least_change_taken_as_resolved": "26%"}, "refractive index": {"bar": "missed, with an error in a change of 4.1% among films, against a bar of 3.5% and 19% for predicting no change", "least_change_taken_as_resolved": "7%"}, "dielectric constant κ": {"bar": "missed, with an error in a change of 37% (45% among films), against a bar of 15% and 90% for predicting no change", "least_change_taken_as_resolved": "57%"}, "Tauc gap": {"bar": "missed, with an error in a change of 23%, against a bar of 9% and 39% for predicting no change", "least_change_taken_as_resolved": "26%"}, "mean bond length": {"bar": "missed, with an error in a change of 2.7% among films, against a bar of 2% and 22% for predicting no change", "least_change_taken_as_resolved": "4%"}, "mean coordination number": {"bar": "missed, with an error in a change of 13% (15% among films), against a bar of 10% and 69% for predicting no change", "least_change_taken_as_resolved": "17%"}}}, "atoms_in_the_cell": {"Hf": 17, "La": 10, "O": 67, "Si": 9}, "density_g_per_cm3": 6.858, "youngs_modulus_gpa": 113.726, "mean_coordination": 6.056, "mean_bond_length_angstrom": 2.174, "formation_energy_ev_per_atom": -3.573, "bulk_modulus_gpa": 94.16, "shear_modulus_gpa": 43.785, "failures": [], "structure_from_the_learned_potential": {"cubic_cell_side_angstrom": 11.215, "positions_angstrom": {"Hf": [[11.026, 0.059, 5.035], [5.094, 4.668, 10.73], [0.535, 8.005, 3.334], [2.434, 5.494, 4.526], [10.319, 10.385, 8.323], [3.814, 7.766, 2.558], [7.115, 6.713, 0.875], [4.179, 2.538, 8.617], [8.463, 0.93, 10.457], [3.401, 3.106, 1.734], [1.808, 5.004, 8.098], [1.62, 5.633, 0.749], [8.417, 5.854, 7.362], [8.697, 10.16, 2.683], [0.519, 2.394, 2.617], [1.705, 7.816, 6.995], [1.09, 2.469, 6.359]], "La": [[0.167, 10.503, 0.605], [4.068, 0.297, 10.995], [0.407, 2.664, 10.31], [4.989, 7.107, 8.147], [10.4, 6.896, 10.117], [8.658, 2.708, 4.463], [6.672, 6.801, 4.43], [2.691, 11.057, 7.694], [3.071, 0.029, 3.604], [6.659, 10.852, 7.335]], "O": [[6.288, 4.695, 1.307], [7.882, 8.342, 11.141], [7.058, 2.346, 2.445], [0.478, 6.522, 7.916], [3.77, 8.296, 0.548], [10.4, 9.013, 2.187], [3.584, 5.092, 0.889], [4.832, 0.563, 8.748], [1.818, 0.53, 5.548], [2.041, 6.548, 2.643], [10.917, 1.574, 1.066], [4.659, 10.942, 5.849], [5.778, 6.513, 10.5], [2.989, 2.28, 7.087], [8.23, 8.808, 4.245], [1.373, 3.647, 1.079], [7.103, 4.46, 3.919], [8.452, 6.274, 2.43], [0.797, 9.567, 7.464], [10.973, 0.808, 6.993], [5.791, 2.948, 7.526], [2.876, 7.895, 9.108], [1.337, 7.615, 0.047], [9.092, 9.797, 6.663], [10.692, 9.148, 9.819], [8.503, 5.524, 11.162], [0.628, 3.335, 8.085], [6.594, 6.017, 6.838], [9.027, 2.882, 10.698], [1.513, 7.317, 5.074], [9.007, 10.967, 0.85], [10.769, 9.137, 4.879], [1.513, 4.412, 6.002], [2.499, 1.488, 9.585], [6.129, 9.012, 9.045], [3.433, 8.892, 6.606], [2.274, 10.039, 10.489], [10.837, 5.891, 1.159], [4.357, 2.733, 11.038], [7.422, 1.507, 6.047], [3.798, 4.575, 9.046], [10.06, 3.916, 2.759], [9.282, 0.306, 3.968], [1.155, 5.116, 10.063], [6.833, 10.855, 2.588], [6.621, 0.886, 0.214], [4.754, 1.065, 2.023], [2.167, 9.143, 2.73], [2.165, 3.71, 3.451], [9.135, 7.132, 5.985], [3.041, 6.205, 6.933], [2.34, 1.41, 1.767], [4.403, 9.115, 4.004], [8.288, 3.817, 6.739], [7.826, 1.604, 8.546], [10.713, 6.321, 3.673], [0.69, 0.296, 3.25], [6.792, 4.012, 9.804], [4.781, 3.515, 3.104], [8.296, 10.257, 9.246], [4.193, 6.337, 4.119], [11.042, 2.251, 4.713], [8.332, 7.524, 8.701], [9.259, 4.872, 8.943], [5.96, 8.619, 6.139], [5.853, 7.458, 2.273], [10.411, 0.595, 9.76]], "Si": [[6.363, 0.966, 1.828], [6.286, 3.827, 2.689], [7.632, 8.746, 9.585], [4.635, 9.344, 5.589], [9.276, 8.674, 5.486], [7.341, 2.58, 7.296], [9.93, 5.539, 2.491], [2.598, 8.44, 10.624], [8.342, 4.261, 10.17]]}}, "structure_relaxed_by_dft": {"cubic_cell_side_angstrom": 11.165, "positions_angstrom": {"Hf": [[10.971, 0.042, 5.013], [5.07, 4.668, 10.697], [0.54, 7.943, 3.285], [2.424, 5.477, 4.56], [10.272, 10.353, 8.281], [3.809, 7.706, 2.547], [7.09, 6.696, 0.888], [4.177, 2.576, 8.559], [8.449, 0.924, 10.432], [3.366, 3.07, 1.727], [1.772, 4.978, 8.051], [1.621, 5.616, 0.752], [8.427, 5.817, 7.341], [8.643, 10.078, 2.649], [0.487, 2.383, 2.615], [1.692, 7.791, 6.965], [1.053, 2.488, 6.298]], "La": [[0.22, 10.474, 0.634], [4.062, 0.294, 10.919], [0.411, 2.652, 10.266], [4.978, 7.044, 8.091], [10.357, 6.882, 10.097], [8.602, 2.661, 4.43], [6.654, 6.76, 4.437], [2.676, 11.054, 7.631], [3.051, 0.024, 3.565], [6.63, 10.8, 7.311]], "O": [[6.269, 4.687, 1.313], [7.868, 8.322, 11.118], [7.02, 2.327, 2.43], [0.449, 6.507, 7.88], [3.765, 8.235, 0.524], [10.351, 8.957, 2.158], [3.578, 5.068, 0.919], [4.822, 0.59, 8.678], [1.806, 0.578, 5.501], [2.047, 6.481, 2.651], [10.822, 1.572, 1.065], [4.612, 10.907, 5.822], [5.768, 6.503, 10.46], [2.964, 2.387, 7.038], [8.182, 8.754, 4.218], [1.355, 3.652, 1.125], [7.069, 4.433, 3.918], [8.416, 6.268, 2.461], [0.793, 9.55, 7.377], [10.91, 0.817, 6.956], [5.788, 2.978, 7.479], [2.829, 7.76, 9.051], [1.324, 7.597, 0.07], [9.06, 9.748, 6.624], [10.668, 9.113, 9.762], [8.492, 5.509, 11.146], [0.608, 3.314, 8.053], [6.598, 5.963, 6.816], [8.99, 2.869, 10.688], [1.546, 7.34, 5.03], [8.974, 10.912, 0.849], [10.727, 9.077, 4.83], [1.351, 4.45, 5.964], [2.489, 1.497, 9.502], [6.082, 8.974, 9.028], [3.442, 8.841, 6.636], [2.293, 9.979, 10.364], [10.809, 5.927, 1.206], [4.331, 2.735, 10.97], [7.387, 1.483, 6.025], [3.795, 4.612, 9.005], [9.998, 3.89, 2.737], [9.237, 0.275, 3.933], [1.147, 5.091, 10.026], [6.778, 10.786, 2.587], [6.585, 0.863, 0.206], [4.71, 1.07, 2.005], [2.147, 9.098, 2.659], [2.153, 3.597, 3.496], [9.1, 7.082, 5.945], [3.002, 6.122, 6.813], [2.299, 1.351, 1.639], [4.337, 9.067, 4.001], [8.303, 3.785, 6.709], [7.803, 1.596, 8.519], [10.697, 6.253, 3.72], [0.69, 0.285, 3.219], [6.771, 4.015, 9.768], [4.744, 3.493, 3.091], [8.262, 10.213, 9.21], [4.195, 6.306, 4.115], [10.948, 2.219, 4.675], [8.288, 7.486, 8.67], [9.26, 4.844, 8.928], [5.941, 8.578, 6.113], [5.836, 7.447, 2.278], [10.391, 0.607, 9.715]], "Si": [[6.323, 0.949, 1.82], [6.251, 3.807, 2.687], [7.591, 8.708, 9.557], [4.607, 9.302, 5.577], [9.242, 8.622, 5.447], [7.332, 2.571, 7.267], [9.887, 5.519, 2.515], [2.592, 8.378, 10.55], [8.322, 4.25, 10.149]]}}, "run_times": ["melt and quench on the learned potential PET-MAD-S 1.6 (with VASP's single points, to correct its pressure), 6 runs (98 to 103 atoms): 5,070 to 8,109 s each on 4 vCPUs (AMD EPYC).", "r²SCAN+rVV10 relaxation in VASP, 6 runs (98 to 103 atoms): 339 to 1,768 s each on 16 vCPUs (AMD EPYC, Intel Xeon).", "r²SCAN response to a field in VASP, 4 runs (98 to 103 atoms): 2,153 to 2,302 s each on 16 vCPUs (AMD EPYC).", "r²SCAN+rVV10 force constants in VASP, 4 runs (98 to 103 atoms): 996 to 1,508 s each on 16 vCPUs (AMD EPYC).", "r²SCAN+rVV10 elastic constants in VASP, 6 runs (98 to 103 atoms): 1,143 to 2,001 s each on 16 vCPUs (AMD EPYC, Intel Xeon).", "HSE06 levels in VASP, 4 runs (98 to 103 atoms): 306 to 403 s each on 16 vCPUs (AMD EPYC).", "r²SCAN optical spectrum in VASP, 4 runs (98 to 103 atoms): 802 to 1,250 s each on 16 vCPUs (AMD EPYC, Intel Xeon)."]}